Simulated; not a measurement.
{"formula": "PbI2", "space_group": "P3m1", "property": "Bader charges", "method": {"name": "r²SCAN+rVV10, with Bader's analysis of the density", "program": "our DFT code", "known_error": "In our tests on over 100 crystals, our DFT code's and VASP's mean charges of an element differed by 0.01 e in the median, and by about 0.3 e at most, in perchlorates, where our DFT code's match a calculation with all the electrons."}, "notes": ["A Bader charge is not an oxidation state: in a salt it's usually smaller, and in an alloy it also counts how the atoms share the space.", "Our own script averages the atoms' charges, and gives any maximum of the density on a bond between two like atoms of a non-metal or metalloid to those atoms.", "The values leave out spin–orbit coupling.", "The remaining notes are on the crystal's structure and ground state.", "Without spin–orbit coupling, the gap in r²SCAN+rVV10 of a halide of Tl or Pb is typically about 10% too narrow.", "With spin–orbit coupling a gap in r²SCAN+rVV10 is usually too narrow, so it needn't be nearer the real one than the gap without."], "values": {"mean_charges_e": {"Pb": 1.0, "I": -0.5}, "mean_basin_volumes_Å3": {"Pb": 26.8, "I": 49.7}}, "structure": {"cell": {"a": 4.561, "c": 35.275}, "sites": [["Pb", "1a", 0, 0, 0], ["Pb", "1a", 0, 0, 0.1998], ["Pb", "1a", 0, 0, 0.3997], ["Pb", "1a", 0, 0, 0.5995], ["Pb", "1b", "1/3", "2/3", 0.7997], ["I", "1a", 0, 0, 0.7464], ["I", "1b", "1/3", "2/3", 0.1465], ["I", "1b", "1/3", "2/3", 0.3463], ["I", "1b", "1/3", "2/3", 0.5462], ["I", "1b", "1/3", "2/3", 0.9467], ["I", "1c", "2/3", "1/3", 0.0533], ["I", "1c", "2/3", "1/3", 0.2532], ["I", "1c", "2/3", "1/3", 0.453], ["I", "1c", "2/3", "1/3", 0.6528], ["I", "1c", "2/3", "1/3", 0.8531]], "relaxed_in": "r²SCAN+rVV10", "starting_structure": "a calculated one from the Materials Project"}, "ground_state": {"method": "r²SCAN+rVV10", "program": "our DFT code", "energy_above_hull_meV_per_atom": 0, "magnetic_order": "none"}, "run_times": {"this_property": ["Our DFT code, r²SCAN+rVV10 single point with Bader charges (15 atoms, 144 k-points): 62 s on 16 vCPUs (Intel Xeon)."]}}